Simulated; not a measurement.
{"formula": "MnAu3", "space_group": "I4/mmm", "property": "magnetic ground state among collinear orders", "method": {"name": "r²SCAN", "program": "dft", "known_error": "On metals of V to Ni other than oxides and halides in our tests, it told rightly whether a magnet has a net moment or is an antiferromagnet in 82 of 96, made strong magnets' net moments 14% too large on average, and gave moments to 13 of 22 that have no magnetic order. Its competing phases and elements may have used any of our builds. Put on one zero, their energies agreed within 0.13 meV per atom in nine of ten, but about one magnetic run in fifty ended in another state."}, "notes": ["The moments are spins alone, and a site's is that within a sphere whose radius is about 0.4 of its atom's shortest bond.", "The values with spin–orbit coupling rest on a further run, with no atom moved and the spins started along c. All the others leave it out.", "Plain r²SCAN's moments in the antiferromagnetic metals that we tested were about right where the measured ones are large, but 1 to 2 μB too high where those are about 2 μB or less. Plain r²SCAN also gives moments, small or large, to many metals that have no magnetic order."], "caution": "Some of these results are doubtful; see the notes after them.", "values": {"magnetic_order": "antiferromagnetic", "kind_of_order_is_decided_in_this_method": true, "net_moment_μB_per_formula_unit": 0.0, "site_moments_μB": {"Mn": [4.34, -4.34]}, "with_spin_orbit": {"sizes_of_spin_moments_μB": {"Mn": 4.34}}, "without_it_on_the_same_k_points": {"sizes_of_spin_moments_μB": {"Mn": 4.34}}, "list_of_orders": [{"order": "parallel spins", "energy_meV_per_magnetic_atom": 0}, {"order": "the ground state's order (spins opposed in half of the Mn–Mn pairs at 4.06 Å, half at 5.02 Å and all at 5.74 Å)", "energy_meV_per_magnetic_atom": 1.0}, {"order": "spins opposed in half of the Mn–Mn pairs at 4.06 Å, half at 5.02 Å and half at 5.74 Å", "energy_meV_per_magnetic_atom": 46}, {"order": "spins opposed in all of the Mn–Mn pairs at 4.06 Å, half at 5.02 Å and none at 5.74 Å", "energy_meV_per_magnetic_atom": 58}]}, "structure": {"cell": {"a": 4.091, "c": 8.123}, "sites": [["Mn", "2a", 0, 0, 0], ["Au", "2b", 0, 0, 0.5], ["Au", "4d", 0, 0.5, 0.25]], "relaxed_in": "r²SCAN", "starting_structure": "a calculated one from the Alexandria database"}, "ground_state": {"method": "r²SCAN", "program": "dft", "energy_above_hull_meV_per_atom": 16}, "notes_on_the_results": {"notes": ["By their coarse meshes of k-points, the list's energies can be several meV off.", "Another structure of this formula, one from OQMD in space group Pmmn, lies 6 meV per atom below the crystal.", "Spins are opposed in half of the Mn–Mn pairs at 4.09 Å and in half at 4.99 Å. The spins form alternating (101) layers, 3.7 Å apart.", "This is the lowest state found from five collinear starts. The list's distances and energies, per Mn, are from rougher runs with fewer k-points, on the structure relaxed from parallel spins. With the two compared states relaxed and with the full k-points, this state lies 5.4 meV per Mn below parallel spins. The list leaves out further states, from +86 up.", "In its magnetic order, a distortion strains the crystal by up to 0.5%, which is averaged out in the structure that is given."]}}